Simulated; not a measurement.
{"formula": "ZnNiAs2O7", "space_group": "P2_1/c", "property": "effective masses", "method": {"name": "r²SCAN+U without spin–orbit coupling or phonons, as the bare bands' conductivity masses, averaged over each edge's carriers at 300 K", "program": "The DFT code and BoltzTraP2 26.3.1"}, "notes": ["A carrier's mass is the harmonic mean over directions.", "The distance to the next band is the least at one k-point, among the states within 0.1 eV of the edge.", "The moments are held in their order, which a real crystal may have lost at 300 K. Another order, even of nearly the same energy, can halve or double a heavy mass.", "These masses can depend strongly on the U, and with the same U two codes differed by a quarter in one of our tests. Real carriers in such a crystal may hop as small polarons, which are left out.", "Coordinates of k are in the reciprocal axes of the conventional cell.", "The remaining notes are on the crystal's structure and ground state.", "In our tests on oxides of divalent Mn or Ni, the gap in r²SCAN with a U was mostly too narrow, by up to 1.8 eV.", "r²SCAN+U can choose the wrong magnetic order, or give one to a crystal that really has none."], "caution": "Some of these results are doubtful; see the notes after them.", "values": {"electron_mass_mₑ": 0.36, "electron_masses_by_direction_mₑ": {"along [10−1]": 0.35, "along b": 0.36, "at 17° from [101]": 0.37}, "electron_density_of_states_mass_mₑ": 0.35, "effective_density_of_conduction_states_at_300_K_per_cm3": 5.3e+18, "conduction_bottom_at": "Γ", "distance_to_the_next_conduction_band_of_its_spin_eV": 0.79, "hole_mass_mₑ": 7.1, "hole_masses_by_direction_mₑ": {"at 9° from a": 5.4, "along b": 5.7, "at 9° from the normal to the ab plane": 15}, "hole_density_of_states_mass_mₑ": 4.6, "effective_density_of_valence_states_at_300_K_per_cm3": 2.4e+20, "valence_top_at": "zone-boundary point k = (0.5, 0, 0)", "distance_to_the_next_valence_band_of_its_spin_eV": 0.0}, "structure": {"cell": {"a": 7.173, "b": 8.508, "c": 9.54, "beta": 113.97}, "sites": [["Zn", "4e", 0.2337, 0.0666, 0.1135], ["Ni", "4e", 0.3089, 0.0647, 0.6773], ["As", "4e", 0.0509, 0.7367, 0.735], ["As", "4e", 0.4753, 0.7253, 0.0368], ["O", "4e", 0.022, 0.595, 0.6054], ["O", "4e", 0.1123, 0.5907, 0.1881], ["O", "4e", 0.1505, 0.2451, 0.7172], ["O", "4e", 0.2372, 0.6652, 0.9062], ["O", "4e", 0.3687, 0.2397, 0.5551], ["O", "4e", 0.4547, 0.6014, 0.6143], ["O", "4e", 0.4781, 0.0742, 0.3409]], "relaxed_in": "r²SCAN+U (U = 2.4 eV on Ni)", "starting_structure": "a calculated one from the Materials Project"}, "ground_state": {"method": "r²SCAN+U", "program": "dft", "energy_above_hull_meV_per_atom": 21, "magnetic_order": "antiferromagnetic"}, "notes_on_the_results": {"on_the_method": {"known_error": "We have no test on magnets or on bands as narrow as its holes', whose masses depend strongly on the functional and the U, and whose real carriers often hop as small polarons."}}, "run_times": {"this_property": ["r²SCAN+U single point with band energies, 7 runs (44 atoms, 72 k-points, spin-polarised): from 1.7 min (bands at 39 k-points) to 4.4 min (bands at 182 k-points) on 16 vCPUs (AMD EPYC), summing to 25 min.", "BoltzTraP2, band interpolation and Boltzmann transport (44 atoms, 16 bands, 300 irreducible k-points): 5 s on 4 vCPUs (AMD EPYC).", "Together these used 6.6 vCPU-hours."]}}